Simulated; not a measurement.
{"formula": "Rb2Li14Pd3O14", "space_group": "Immm", "property": "spin–orbit splittings at the band edges", "method": {"name": "r²SCAN with spin–orbit coupling", "program": "dft", "known_error": "In our tests on 11 semiconductors with no atom heavier than tellurium, r²SCAN's split-off energies were typically 5% under the measured ones (in Carrier and Wei, arXiv:cond-mat/0403409), while its gaps are usually too narrow, and its spin splittings have had only one test against measurement (Sakano et al., arXiv:1205.3005)."}, "notes": ["The bands, and so the gap, were made self-consistent with spin–orbit coupling, with no atom moved.", "The crystal has an inversion, which with time reversal keeps every level twofold, so no band's spins are split.", "Coordinates of k are in the reciprocal axes of the conventional cell.", "The remaining notes are on the crystal's structure and ground state.", "In our tests on compounds of Rh, Ir, Pd, Pt or Au with oxygen or a halogen, the gap in r²SCAN was typically 30 to 50% narrower than HSE06's, which may itself be too wide."], "values": {"r²SCAN_gap_without_the_coupling_eV": 1.53, "r²SCAN_gap_with_the_coupling_eV": 1.53, "valence_top_at": "zone-boundary point k = (0.5, 0.5, 0)", "conduction_bottom_at": "zone-boundary point k = (0, 0.5, 0.5)", "valence_spin_splitting_meV": 0, "valence_spin_splitting_coefficient_α_eV_Å": 0, "conduction_spin_splitting_meV": 0, "conduction_spin_splitting_coefficient_α_eV_Å": 0}, "structure": {"cell": {"a": 7.146, "b": 7.573, "c": 12.159}, "sites": [["Rb", "4e", 0.2603, 0, 0], ["Li", "4g", 0, 0.3335, 0], ["Li", "8l", 0, 0.3513, 0.2682], ["Li", "16o", 0.232, 0.339, 0.1366], ["Pd", "2c", 0.5, 0.5, 0], ["Pd", "4i", 0, 0, 0.2408], ["O", "4f", 0.2131, 0.5, 0], ["O", "8l", 0, 0.1762, 0.3749], ["O", "8l", 0, 0.2037, 0.1338], ["O", "8m", 0.2856, 0, 0.2438]], "relaxed_in": "r²SCAN", "starting_structure": "a guess, made by putting other elements into another crystal's structure, and relaxing or resizing it with learned potentials"}, "ground_state": {"method": "r²SCAN", "program": "dft", "energy_above_hull_meV_per_atom": 7, "magnetic_order": "none"}, "notes_on_the_results": {"notes": ["Without the coupling, the conduction edge at the zone-boundary point k = (0, 0.5, 0.5) has three levels within 268 meV. With it, the second pair of levels there lies 262 meV higher than the first, and the third 267 meV higher. The closest fit to one threefold level has a split-off energy of 3.5 meV. That doesn't count as a value, since unrelated levels can fit so small an energy by chance.", "Without the coupling, the valence edge isn't a threefold level that lies clear of the other bands, so it gets no split-off energy."]}, "run_times": {"this_property": ["r²SCAN+SOC single point with band energies (33 atoms, 32 k-points, with a search for the band edges over many further k-points): 21 s on 16 vCPUs (Intel Xeon)."]}}